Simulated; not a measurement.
{"formula": "La2RhCu3Sn4", "space_group": "P-4m2", "property": "orbital make-up of the electronic states", "method": {"name": "r²SCAN, with Löwdin's projections of the states", "program": "our DFT code", "known_error": "In our tests on 61 crystals, our DFT code and VASP agreed within 0.05 eV on a centre and 1 point on a share nine times in ten, but another choice of orbitals often changes a share by 10 to 60% of itself, and typically moves a centre by 0.1 eV, or by 0.3 for an early metal's d and 0.7 for a metal's p."}, "notes": ["Our DFT code projects the states on free atoms' orbitals, made orthogonal by Löwdin's method, and our own script averages over energy, so counts and shares are approximate.", "A shell's centre is the mean energy of the middle 80% of its filled states, over all its element's atoms, and its marks are the means around their 10% and 90% points. Its count includes its share of the bonds, so a formally empty shell has one too.", "Energies are from the Fermi level, and states are counted down to −12 eV, or −17 for La 5d, Sn 5s and Sn 5p. A shell may have gaps between its marks, so its centre is a mean and needn't be a level. Weight in a distant band can pull a mark far out, and the centre too.", "Densities of states are of both spins, and are converged to about 5%, except beside narrow peaks and in dips. Those at the Fermi level are averaged over about 0.1 eV, so beside a steep edge they take in its tail.", "The rest of the states lies in shells that aren't named, such as most elements' outer s, or in no orbital, as between the atoms. Most metals' empty p shells aren't projected on, so their neighbours' counts and shares take in part of that weight.", "The d shell of La is wide enough to take in part of the neighbours' states, so its weight in the filled states and at the Fermi level can be too high.", "The f shell of La is empty in the free atom, so its count is mixed in from other states, and its weight in the filled states and at the Fermi level depends much on the projection.", "These states are calculated without spin–orbit coupling, which would split Sn 5p."], "values": {"filled_shells": {"La 5d": {"electrons_per_atom": 2.2, "centre_eV": -2.29, "lower_mark_eV": -6.9, "upper_mark_eV": -0.3}, "La 4f": {"electrons_per_atom": 0.2, "centre_eV": -1.65, "lower_mark_eV": -4.6, "upper_mark_eV": -0.2}, "Rh 4d": {"electrons_per_atom": 8.5, "centre_eV": -2.2, "lower_mark_eV": -3.8, "upper_mark_eV": -0.7}, "Cu 3d": {"electrons_per_atom": 9.7, "centre_eV": -3.37, "lower_mark_eV": -4.1, "upper_mark_eV": -2.5}, "Sn 5s": {"electrons_per_atom": 1.4, "centre_eV": -7.67, "lower_mark_eV": -9.7, "upper_mark_eV": -2.8}, "Sn 5p": {"electrons_per_atom": 2.9, "centre_eV": -2.93, "lower_mark_eV": -5.9, "upper_mark_eV": -0.7}}, "states_at_the_fermi_level_per_eV_per_atom": 0.46, "mean_states_per_eV_per_atom_in_ranges_from_the_fermi_level": {"−1.5 to 0 eV": 0.57, "−0.3 to 0 eV": 0.54, "0 to 0.3 eV": 0.43, "0 to 1.5 eV": 0.38}, "shares_at_the_fermi_level_percent": {"Sn 5p": 30, "La 5d": 28, "Rh 4d": 18, "Cu 3d": 7, "Sn 5s": 5, "La 4f": 4, "the rest": 8}, "states_at_the_fermi_level_per_eV_per_atom_of_its_element": {"La 5d": 0.63, "La 4f": 0.096, "Rh 4d": 0.82, "Cu 3d": 0.1, "Sn 5s": 0.06, "Sn 5p": 0.34}}, "structure": {"cell": {"a": 4.523, "c": 10.576}, "sites": [["La", "2g", 0, 0.5, 0.2397], ["Rh", "1a", 0, 0, 0], ["Cu", "1b", 0.5, 0.5, 0], ["Cu", "2g", 0, 0.5, 0.6324], ["Sn", "1c", 0.5, 0.5, 0.5], ["Sn", "1d", 0, 0, 0.5], ["Sn", "2g", 0, 0.5, 0.8741]], "relaxed_in": "r²SCAN", "starting_structure": "a calculated one from the Alexandria database"}, "ground_state": {"method": "r²SCAN", "program": "our DFT code", "energy_above_hull_meV_per_atom": 37, "magnetic_order": "none"}, "notes_on_the_results": {"notes": ["Within 1.5 eV of the Fermi level the density of states, per eV and atom and averaged over about 0.1 eV, is highest (0.65) at −1.40 eV. Within 1.5 eV of the Fermi level it is lowest (0.25) at +0.90 eV."]}, "run_times": {"this_property": ["Our DFT code, r²SCAN single point with density of states (10 atoms, 256 k-points, 1,575-point k-mesh for the density of states): 39 s on 16 vCPUs (AMD EPYC)."]}}